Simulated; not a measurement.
{"formula": "La2OCl3", "space_group": "C2/m", "property": "refractive index and optical absorption", "method": {"name": "r²SCAN+rVV10 by independent particles, moved to HSE06's gap, without excitons, local fields, phonons or spin–orbit coupling", "program": "dft", "known_error": "In our tests on 54 crystals with direct gaps over 1.2 eV, it missed the refractive index measured below the gap by 3% on average, while Abbe numbers were about a quarter too high, and absorption near the edge was often only half the measured."}, "notes": ["r²SCAN+rVV10 misplaces the f levels of La, so the transitions from or to them are unreliable.", "The onsets share the error of HSE06's gap. In our tests on 150 semiconductors to which it gave 1 to 4 eV, HSE06 missed the measured gap by 0.3 eV on average, and was up to about 1 eV too narrow in ionic ones.", "Coordinates of k are in the reciprocal axes of the conventional cell.", "The remaining notes are on the crystal's structure and ground state.", "The gap of a halide in r²SCAN+rVV10 is typically 25 to 35% too narrow, by our tests."], "structure": {"cell": {"a": 15.675, "b": 4.142, "c": 10.429, "beta": 116.38}, "sites": [["La", "4i", 0.0904, 0, 0.4471], ["La", "4i", 0.3674, 0, 0.2065], ["O", "4i", 0.0816, 0, 0.6723], ["Cl", "4i", 0.1613, 0, 0.0159], ["Cl", "4i", 0.2676, 0, 0.3841], ["Cl", "4i", 0.4445, 0, 0.7715]], "relaxed_in": "r²SCAN+rVV10", "starting_structure": "a calculated one from the Open Quantum Materials Database"}, "values": {"refractive_index_at_long_wavelengths": 2.25, "electronic_permittivity": 5.05, "refractive_index_at_589_nm": 2.62, "refractive_index_at_589_nm_by_polarisation": {"at 11° from a": 1.33, "along b": 2.98, "at 37° from c": 3.54}, "birefringence_at_long_wavelengths": 0.092, "birefringence_at_589_nm": 2.205, "abbe_number": null, "onset_of_direct_absorption_at_1_per_μm_eV": 1.79, "onset_above_band_gap_eV": 0.03, "onset_of_direct_absorption_at_10_per_μm_eV": 1.81, "direct_absorption_at_589_nm_per_μm": 11, "efficiency_of_an_ideal_solar_cell_0.5_μm_thick_by_direct_absorption_percent": 26.7}, "ground_state": {"method": "r²SCAN+rVV10", "program": "dft", "energy_above_hull_meV_per_atom": 26, "magnetic_order": "none"}, "notes_on_the_results": {"notes": ["Every transition is moved up by 0.46 eV, which makes the least direct gap 1.79 eV, as in HSE06. The band gap in HSE06 is 1.76 eV, and without phonons nothing is absorbed between the two.", "The transition across r²SCAN+rVV10's least direct gap, at a point near k = (0.73, 0.2, −0.2), is weak: its Kane energy 2|p|²/m is 0.17 eV, as a mean over polarisations. No transition at that point up to 3.0 eV higher has a mean Kane energy of 1 eV. But absorption is strong just above that gap, so the transition across the least direct gap doesn't describe the edge.", "The polarisations' onsets lie close together: their spread, from where one reaches 1 per μm to where all do, is 0.08 eV.", "Up to 9 eV, the mean ε₂, smoothed by 0.1 eV, has peaks of 4.5 at 1.9 eV, 5.1 at 2.3 eV, 3.7 at 3.4 eV and 1.1 at 4.3 eV.", "Light of 589 nm lies above the direct gap, so the index there is the real part of a complex one, which we haven't tested and which can change fast with the wavelength. The mean index doesn't rise from 656 nm to 486, where it is 2.99 and 1.20, so it has no Abbe number.", "The mean indices, the absorption, its onsets and the efficiency are from n and k averaged over the three principal polarisations, whose permittivities are the eigenvalues of the complex tensor. The electronic permittivity is the mean of those eigenvalues in the static limit, and so needn't be the mean index squared. At 589 nm the three polarisations have indices of 1.39, 2.98 and 3.51, and coefficients 4πk/λ of 16, 4.4 and 12 per μm. The principal polarisations aren't all linear here, so their indices differ from those of linear ones, which give the birefringence. Where the polarisations differ much, a real film or powder can be far from their mean, depending on its grains' size and orientation.", "Sunlight (AM1.5G) offers 20.8 mA/cm² above the band gap of 1.76 eV, of which a film 500 nm thick on a mirror, with no reflection at its front, absorbs 19.9. With only the radiative loss of a perfect absorber with that gap, a film's efficiency would be 26.7%."]}, "run_times": {"this_property": ["HSE06 single point with band energies (12 atoms, 54 k-points, bands at 9 k-points): 54 s on 16 vCPUs (Intel Xeon).", "r²SCAN+rVV10 single point with independent-particle optics (12 atoms, 60 k-points, 15-point k-mesh for the optics, 153 bands, k·p interpolation between the k-points): 1.7 min on 4 vCPUs (Intel Xeon).", "r²SCAN+rVV10 single point with independent-particle optics (12 atoms, 60 k-points, 1 k-point for the optics, 67 empty bands): 61 s on 4 vCPUs (Intel Xeon).", "Together these used 25 vCPU-minutes."]}}